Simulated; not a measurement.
{"formula": "Fr4ReN3", "space_group": "C2/c", "property": "point defect", "of": {"defect": "N vacancy", "site": ["N", "4e", 0, 0.8492, 0.25]}, "method": {"name": "r²SCAN+rVV10 supercell at one k-point, searched from several starting structures in PBEsol, corrected for its size, and set against HSE06's band edges", "program": "VASP 6.6.1, with our DFT code for the band edges and the permittivity, and pydefect 0.10.1 for the correction", "known_error": "Seven anion vacancies' levels were 0.6 eV from measured ones on average; formation energies were 0.5 eV off for Schottky and Frenkel pairs, nearly all in halides, and a like calculation of neutral oxygen vacancies was 0.8 eV off."}, "notes": ["The remaining notes are on the crystal's structure and ground state.", "Nearly all the compounds of Fr from which the hull is built are copies of like elements' compounds, so a missing competing phase is likelier than usual.", "The gap in r²SCAN+rVV10 is typically 20 to 30% too narrow, by our tests."], "caution": "Some of these results are doubtful; see the notes after them.", "values": {"host_band_gap_eV": 2.28, "stable_charges": [2, 1, 0], "transition_levels": [{"charges": "+2/+1", "above_valence_band_eV": 0.14, "below_conduction_band_eV": 2.14}, {"charges": "+1/0", "above_valence_band_eV": 1.57, "below_conduction_band_eV": 0.71}], "formation_energy_with_fermi_level_at_valence_band_top_eV": {"+3": 0.95, "+2": 0.4, "+1": 0.55, "0": 2.12, "-1": 4.49}, "formation_energy_with_fermi_level_in_mid_gap_eV": 1.69, "growth_for_these_energies": {"chemical_potentials_from_elements_at_0_K_eV": {"N": -0.84}, "in_equilibrium_with": ["elemental Fr", "elemental Re"]}, "unpaired_electrons": {"+2": 1, "+1": 2, "0": 1}, "capture_of_a_carrier": {"charge_before": 0, "captures": "hole", "zero_phonon_line_eV": 1.57, "relaxation_energy_eV": 0.26, "mean_phonon_energy_meV": null, "huang_rhys_factor": null, "classical_barrier_to_nonradiative_capture_eV": null, "emission_peak_if_radiative_eV": 1.32, "emission_width_at_300_K_eV": 0.27}}, "structure": {"cell": {"a": 13.58, "b": 7.297, "c": 11.791, "beta": 123.33}, "sites": [["Fr", "8f", 0.0895, 0.1593, 0.456], ["Fr", "8f", 0.2197, 0.358, 0.1368], ["Re", "4e", 0, 0.6026, 0.25], ["N", "4e", 0, 0.8492, 0.25], ["N", "8f", 0.1375, 0.4801, 0.3281]], "relaxed_in": "r²SCAN+rVV10", "starting_structure": "a guess, made by putting other elements into another crystal's structure, with its cell estimated from like compounds, by learned potentials and a fit to DFT's volumes"}, "ground_state": {"method": "r²SCAN+rVV10", "program": "our DFT code", "energy_above_hull_meV_per_atom": 0, "magnetic_order": "none"}, "notes_on_the_results": {"notes": ["The perfect crystal gains by a distortion that a defect or a carrier set off in another calculation, so it is probably unstable at 0 K, and these numbers are for the undistorted form.", "Charges from +3 to −1 were calculated, in a supercell of 48 atoms whose images lie 11.8 Å apart. There, at one mean-value k-point, away from Γ, VASP relaxed ten defect structures with PBEsol, and then, with r²SCAN+rVV10, the best at each charge that the defect held. A relaxation stops, often at its first step in the second functional, once it is predicted to gain under 4 meV more in the first or 8 meV in the second, and that gain is counted. One that runs out of steps may have up to 50 meV left. The size correction (after Kumagai and Oba) uses a static permittivity taken as 9.1 to 12.0 by axis. In our DFT code's perturbation theory with r²SCAN a polar vibration is too near zero in frequency to fix the permittivity, and that vibration is taken as real and very soft. Of three sites it is on the one that is lowest at a charge of +1, by 0.06 and 0.06 eV in PBEsol. Its other charges were started only there, and on another site its levels may differ.", "Aligned by the mean electrostatic potential, HSE06's valence-band top lies 0.37 eV below r²SCAN+rVV10's, and its conduction-band bottom 0.12 eV above r²SCAN+rVV10's, whose gap is 1.78 eV with the supercell's settings. These values leave out spin–orbit coupling, which hardly changes the ground state's gap. Unless it is said below, a deep level stays put while those edges move, so its depth changes by that edge's shift.", "No negative state was found to be stable in the gap (though the crossing (0/−1) lies only 0.09 eV inside the conduction band).", "At a charge of +1, with two unpaired electrons and 86% of the atoms' spin on one Re, its nearest Re (at first 1.80 Å away) moves about 0.05 Å inwards. At a charge of 0, with one unpaired electron and 82% of the atoms' spin on one Re, its nearest Re (at first 1.80 Å away) moves by under 0.05 Å on average. At a charge of +2, with one unpaired electron and 65% of the atoms' spin on one Re, its nearest Re (at first 1.80 Å away) moves about 0.1 Å inwards.", "By these energies the crystal can't form from N₂ at 1000 K and 1 bar (−1.03 eV for N), so the growth that needs the least of that gas is taken, whether or not it is the best.", "At a charge of 0 the defect can capture a hole from the valence-band top, which frees 1.57 eV. The atoms then move, by 3.0 amu^½ Å in mass-weighted distance, and give 0.26 eV to phonons, so the emission peaks at 1.32 eV. Of that relaxation, 0.19 eV is the correction for the cell's size, mostly for the ions' polarisation beyond it. The motion and its forces are only those within the cell. They relax too little within the cell for the phonons' energy to be told from noise, but by a classical estimate the band is 0.27 eV wide at half its height at 300 K. As it came, that energy is 40 meV, for a Huang–Rhys factor of 6.4, which is only for information. The two states' parabolas cross 1.7 eV up, which is the classical barrier to capture without light. Any error in HSE06's gap passes into these energies. With so little relaxation the barrier can't be told from noise either. In our tests in GaN, this method's emission peaks were 0.15 to 0.9 eV too low.", "That near the valence-band top, and at so high a charge, (+2/+1) may not lie in the gap at all, given the error of the correction for the cell's size.", "At a charge of +3, where it isn't stable, the last carriers may be the band's own, which only so small a cell holds near the defect. The level (+2/+1) lies inside r²SCAN's own valence band, and would leave the gap if it moved with that edge to HSE06's. Each charge's spin was chosen at a k-point that splits degenerate levels, and in PBEsol unless another came close there, so a higher one may be the true one.", "The remaining notes are on the crystal's structure and ground state.", "The crystal's relaxation began in space group Cc with 16 atoms in the primitive cell, and ended within 0.03 Å of the higher symmetry of space group C2/c."]}, "run_times": {"this_property": ["Our DFT code, r²SCAN single point (16 atoms, 24 k-points): 47 s on 4 vCPUs (Intel Xeon).", "Our DFT code, r²SCAN single point (16 atoms, 75 k-points): 38 s on 16 vCPUs (Intel Xeon).", "Our DFT code, r²SCAN single point with band energies (16 atoms, 24 k-points, bands at 64 k-points): 77 s on 16 vCPUs (Intel Xeon).", "Our DFT code, r²SCAN single point with band energies, 2 runs (16 atoms): 1.7 min (24 k-points, bands at 20 k-points) and 1.9 min (48 k-points, bands at 4 k-points) on 4 vCPUs (Intel Xeon).", "Our DFT code, HSE06 single point with band energies (16 atoms, 18 k-points, bands at 1 k-point): 5.5 min on 32 vCPUs (Intel Xeon).", "Our DFT code, r²SCAN DFPT Γ-point phonons, permittivity and Born charges with their ground state (16 atoms, 32 k-points, 192-point k-mesh for the field's response in a reduced basis): 97 min on 16 vCPUs (Intel Xeon).", "pydefect, finite-size charge corrections, 14 runs: 2 to 3 s each on 4 vCPUs, summing to 37 s.", "Its runs, timed or not, include those on the perfect crystal, and any on an element, but not those behind its hull of competing phases."]}}